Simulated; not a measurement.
{"formula": "KPuSe4", "space_group": "P4/nbm", "property": "Bader charges", "method": {"name": "r²SCAN+rVV10, with Bader's analysis of the density", "program": "our DFT code", "known_error": "In our tests on over 100 crystals, our DFT code's and VASP's mean charges of an element differed by 0.01 e in the median, and by about 0.3 e at most, in perchlorates, where our DFT code's match a calculation with all the electrons."}, "notes": ["A Bader charge is not an oxidation state: in a salt it's usually smaller, and in an alloy it also counts how the atoms share the space.", "Our own script averages the atoms' charges, and gives any maximum of the density on a bond between two like atoms of a non-metal or metalloid to those atoms.", "The values leave out spin–orbit coupling.", "The remaining notes are on the crystal's structure and ground state.", "A partly filled 5f shell has several states in r²SCAN, and a calculation can end in one that is up to 0.1 eV per atom above the lowest, with another gap and another ranking of the magnetic orders.", "r²SCAN puts the filled 5f levels of plutonium too high and the empty ones too low, so the real gap may be much wider than r²SCAN's.", "The ground state's band edges weren't searched for again with spin–orbit coupling, so its gap with that may be too wide. The ground state's two gaps alone don't show whether spin–orbit coupling has inverted the bands.", "With spin–orbit coupling a gap in r²SCAN+rVV10 is usually too narrow, unless the bands are inverted, so it needn't be nearer the real one than the gap without.", "r²SCAN+rVV10 can choose the wrong magnetic order, or give one to a crystal that really has none."], "caution": "The crystal's structure or ground state is in some doubt; see the notes after the results.", "values": {"mean_charges_e": {"K": 0.81, "Pu": 1.71, "Se": -0.63}, "mean_basin_volumes_Å3": {"K": 21.5, "Pu": 20.6, "Se": 30.2}}, "structure": {"origin_choice": 2, "cell": {"a": 6.301, "c": 8.214}, "sites": [["K", "2a", 0.25, 0.25, 0], ["Pu", "2b", 0.25, 0.25, 0.5], ["Se", "8m", 0.1154, 0.8846, 0.2863]], "relaxed_in": "r²SCAN+rVV10", "starting_structure": "a calculated one from the Alexandria database"}, "ground_state": {"method": "r²SCAN+rVV10", "program": "our DFT code", "energy_above_hull_meV_per_atom": 6, "magnetic_order": "antiferromagnetic", "kind_of_order_is_decided_in_this_method": false}, "notes_on_the_results": {"notes": ["The remaining notes are on the crystal's structure and ground state.", "The ground state's moments on plutonium are the spins alone, without the orbital moments that spin–orbit coupling brings. The real moments on plutonium, and their order, may be quite different, or they may vanish.", "The magnetic order is undecided, since the lowest states are too close to rank with confidence.", "The gap depends on the order: in r²SCAN+rVV10 and on the same k-points, another state, with a net moment of 5.0 μB per formula unit, has a gap that is 0.17 eV narrower.", "In its magnetic order, a distortion shifts atoms by up to 0.02 Å, which is averaged out in the structure that is given."]}, "run_times": {"this_property": ["Our DFT code, r²SCAN+rVV10 single point with Bader charges (24 atoms, 54 k-points, spin-polarised): 16 min on 16 vCPUs (Intel Xeon)."]}}